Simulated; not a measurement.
{"formula": "RbCo2F6", "space_group": "C2/m", "property": "magnetic ground state among collinear orders", "method": {"name": "r²SCAN+U (U = 2.3 eV on Co)", "program": "dft", "known_error": "On oxides and halides with a U in our tests, it told rightly whether a magnet has a net moment or is an antiferromagnet in 158 of 184, missed measured ordered moments by 0.3 μB on average, and gave an order to 10 of 11 that really have none. Its competing phases and elements may have used any of our builds. Put on one zero, their energies agreed within 0.13 meV per atom in nine of ten, but about one magnetic run in fifty ended in another state."}, "notes": ["The moments are spins alone, and a site's is that within a sphere whose radius is about 0.4 of its atom's shortest bond.", "A label such as F3 counts that element's sites, in the structure's order.", "In our tests on five chlorides and bromides, the gap in r²SCAN with a U was up to 1.5 eV too narrow. We have tested no fluoride, whose gap may be several eV too narrow.", "With a U, an order of the d orbitals can distort a crystal far more than it really does."], "caution": "Some of these results are doubtful; see the notes after them.", "structure": {"cell": {"a": 13.13, "b": 9.24, "c": 5.312, "beta": 113.73}, "sites": [["Rb", "2a", 0, 0, 0], ["Rb", "2d", 0, 0.5, 0.5], ["Co", "8j", 0.2499, 0.1669, 0.7493], ["F", "4i", 0.1622, 0, 0.7807], ["F", "4i", 0.3382, 0, 0.7242], ["F", "8j", 0.1576, 0.1963, 0.3519], ["F", "8j", 0.1594, 0.307, 0.8497]], "relaxed_in": "r²SCAN+U (U = 2.3 eV on Co)", "starting_structure": "a calculated one from the Alexandria database"}, "values": {"magnetic_order": "antiferromagnetic", "kind_of_order_is_decided_in_this_method": true, "net_moment_μB_per_formula_unit": 0.0, "site_moments_μB": {"Co": [2.92, -2.92], "F3": [0.12, -0.12], "F1": [0.14, -0.14], "F2": [0.14, -0.14]}, "list_of_orders": [{"order": "the ground state's order (spins opposed in half of the Co–Co pairs at 3.06 Å, none at 3.09 Å and half at 6.02 Å)", "energy_meV_per_magnetic_atom": -1.0}, {"order": "spins opposed in half of the Co–Co pairs at 3.06 Å, none at 3.09 Å and none at 6.02 Å", "energy_meV_per_magnetic_atom": -0.2}, {"order": "spins opposed in half of the Co–Co pairs at 3.06 Å, none at 3.09 Å and all at 6.02 Å", "energy_meV_per_magnetic_atom": -0.2}, {"order": "spins opposed in none of the Co–Co pairs at 3.06 Å, none at 3.09 Å and all at 6.02 Å", "energy_meV_per_magnetic_atom": 0.0}, {"order": "parallel spins", "energy_meV_per_magnetic_atom": 0}, {"order": "spins opposed in all of the Co–Co pairs at 3.06 Å, none at 3.09 Å and all at 6.02 Å", "energy_meV_per_magnetic_atom": 0.4}]}, "ground_state": {"method": "r²SCAN+U", "program": "dft", "energy_above_hull_meV_per_atom": 47}, "notes_on_the_results": {"notes": ["By their coarse meshes of k-points, the list's energies can be several meV off.", "The crystal's structure is within 0.1 Å of space group P-31m.", "The crystal's relaxation began in space group P-31m with 9 atoms in the primitive cell, and didn't keep that symmetry.", "Another structure of this formula, one built by analogy in space group Fd-3m, lies 21 meV per atom below the crystal.", "Spins are opposed in 1/3 of the Co–Co pairs at 3.07 Å. The spins form (001) layers 2.4 Å apart, two up and two down.", "This is the lowest state found from 16 collinear starts. The list's distances and energies, per Co, are from rougher runs with fewer k-points, on the structure relaxed from parallel spins. With the two compared states relaxed and with the full k-points, this state lies 2.1 meV per Co below parallel spins. The list leaves out further states, from +0.4 up.", "The electrons with a U may settle in several states, and this is the lowest that a search found in this cell. The orbitals with a U have less symmetry than the starting structure, and the atoms were free to follow. A run that starts from free atoms' orbitals, with high parallel spins, ends instead in a metal. That lies 57 meV per atom above the lowest state that a search of the orbitals finds, with both on a starting guess that a learned potential had relaxed and DFT hadn't."]}}